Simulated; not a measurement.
{"formula": "SrMn2As2", "space_group": "P-3m1", "property": "relaxed structure and ground state", "method": {"name": "rev-vdW-DF2", "program": "VASP 6.6.1", "in_general": "The crystal is relaxed with density functional theory in VASP, a plane-wave PAW code, using rev-vdW-DF2, a nonlocal van der Waals functional, with spin. DFT starts from a learned potential's guess (PET-MAD or PET-OMat) where that lies near the starting structure, and from the starting structure too where the guess goes far. A few collinear magnetic orders are tried wherever a moment survives, and the relaxation keeps the starting symmetry unless such an order lowers it. All this is at 0 K, for perfectly ordered crystals, without zero-point energy, spin–orbit coupling or a Hubbard U. VASP gives the energies, forces and stresses, and our own optimiser moves the atoms and the cell, with the stress corrected for the finite cutoff.", "caveats": ["This functional's exchange is a GGA's, which makes a magnetic insulator's gap far too narrow, or closes it. In our test rev-vdW-DF2 gave NiCl₂ 1.0 eV, where HSE06 gave 4.2."]}, "notes": ["This functional's exchange is a GGA's, which makes a magnetic insulator's gap far too narrow, or closes it. In our test rev-vdW-DF2 gave NiCl₂ 1.0 eV, where HSE06 gave 4.2."], "structure": {"cell": {"a": 4.185, "c": 7.216}, "sites": [["Sr", "1a", 0, 0, 0], ["Mn", "2d", "1/3", "2/3", 0.3892], ["As", "2d", "1/3", "2/3", 0.7246]], "relaxed_in": "rev-vdW-DF2", "starting_structure": "a calculated one from the Materials Project", "before_relaxation": {"space_group": "P-3m1", "cell": {"a": 4.076, "c": 7.351}, "sites": [["Sr", "1a", 0, 0, 0], ["Mn", "2d", "1/3", "2/3", 0.3877], ["As", "2d", "1/3", "2/3", 0.718]]}}, "values": {"volume_Å3_per_atom": 21.89, "density_g_per_cm3": 5.27, "formation_energy_eV_per_atom": -0.572, "band_gap_eV": 0.0, "magnetic_order": "antiferromagnetic", "net_spin_moment_μB_per_formula_unit": 0.0, "largest_atomic_spin_moment_μB": 3.46}, "notes_on_the_results": {"notes": ["Relaxed SrMn₂As₂: space group P-3m1, 5 atoms in the primitive cell, 21.89 Å³ per atom, 5.27 g/cm³", "Neighbours: Sr has 6 As at 3.13 Å [SrAs₆ octahedron, angles 84 to 96°]. Mn has 4 As (1 at 2.42 and 3 at 2.55 Å) and 3 Mn at 2.90 Å [MnAs₄ tetrahedron]. As has 4 Mn (1 at 2.42 and 3 at 2.55 Å) and 3 Sr at 3.13 Å. The shortest Sr–Mn distance is 3.70 Å.", "Formation energy: −0.572 eV per atom, from fcc Sr (space group Fm-3m), antiferromagnetic γ-Mn (space group I4/mmm, not its usual form) and grey As (space group R-3m).", "Magnetism: antiferromagnetic, with no net moment. Spins are opposed in all of the Mn–Mn pairs at 2.90 Å and in none at 4.19 Å. The spins form alternating (001) layers, 1.6 to 5.6 Å apart. The moments within atomic spheres, whose radii are about 0.4 of each atom's shortest bond and so grow with it, are Mn ±3.46 μB.", "This is the lowest state found from 21 collinear starts. On one structure close to the final one, rougher runs with fewer k-points give the states these energies in meV per Mn, by the share of Mn–Mn pairs that are opposed: this order (all at 2.90 Å and all at 6.11 Å), −369; all at 2.90 Å and none at 6.11 Å, −355; 2/3 at 2.90 Å and 2/3 at 6.11 Å, −285; 1/3 at 2.90 Å and 1/3 at 6.11 Å, −155; parallel, 0. With each relaxed and with the full k-points, this state lies 286 meV per Mn below parallel spins. The list leaves out further states, from −34 up.", "Band gap (rev-vdW-DF2): none, as the valence and conduction bands overlap, by at least 0.18 eV. The density of states at the Fermi level, averaged over about 0.1 eV, is 0.28 per eV per atom."]}, "run_times": {"this_calculation": ["The learned potential PET-OMat, first guess at the structure, which DFT may not use (5 atoms): 8 s on 4 vCPUs (Intel Xeon).", "VASP, rev-vdW-DF2 single point, 27 runs: from 29 s (5 atoms, 75 k-points, spin-polarised, light settings) to 6.7 min (10 atoms, 144 k-points, spin-polarised, light settings) on 16 vCPUs, summing to 61 min.", "The learned potential PET-OMat, finite-difference Hessian to precondition DFT's relaxation, 5 runs: from 10 s (5 atoms) to 12 s (10 atoms) on 4 vCPUs (AMD EPYC), summing to 55 s.", "VASP, rev-vdW-DF2 relaxation, 5 runs (spin-polarised): from 3.9 min (5 atoms, 243 k-points, 5 steps) to 24 min (10 atoms, 120 k-points, 6 steps) on 16 vCPUs, summing to 47 min.", "VASP, rev-vdW-DF2 single point with band energies (5 atoms, 450 k-points, bands at 616 k-points, spin-polarised): 11 min on 16 vCPUs (AMD EPYC).", "Together these used 32 vCPU-hours."]}}